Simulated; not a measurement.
{"formula": "PrCdAsO", "space_group": "P4/nmm", "property": "Bader charges", "method": {"name": "r²SCAN, with Bader's analysis of the density", "program": "our DFT code", "known_error": "In our tests on ten compounds of lanthanides with 4f in the core, our DFT code's charge on the lanthanide was 0.03 to 0.08 e higher than VASP's, and no other element's differed by more."}, "notes": ["A Bader charge is not an oxidation state: in a salt it's usually smaller, and in an alloy it also counts how the atoms share the space.", "Our own script averages the atoms' charges, and gives any maximum of the density on a bond between two like atoms of a non-metal or metalloid to those atoms.", "The remaining notes are on the crystal's structure and ground state.", "Pr is calculated as trivalent, with its 4f electrons held in the core, so their moment and levels are left out. Its PAW file is pslibrary's, regenerated with an added f projector that was set by agreement with VASP.", "Pr's filled 4f level can really lie above the anions' bands, and narrow the gap greatly.", "The gap in r²SCAN is typically 20 to 30% too narrow, by our tests."], "structure": {"origin_choice": 2, "cell": {"a": 4.201, "c": 9.302}, "sites": [["Pr", "2c", 0.25, 0.25, 0.3772], ["Cd", "2a", 0.75, 0.25, 0], ["As", "2c", 0.25, 0.25, 0.8074], ["O", "2b", 0.75, 0.25, 0.5]], "relaxed_in": "r²SCAN", "starting_structure": "a calculated one, made by putting other elements into a structure from the Materials Project or the Crystallography Open Database and relaxing it with the learned potential PET-OMat"}, "values": {"mean_charges_e": {"Pr": 2.1, "Cd": 0.42, "As": -1.12, "O": -1.4}, "mean_basin_volumes_Å3": {"Pr": 19.2, "Cd": 19.4, "As": 29.6, "O": 13.9}}, "ground_state": {"method": "r²SCAN", "program": "our DFT code", "energy_above_hull_meV_per_atom": 0, "magnetic_order_without_4f_moments": "none"}, "run_times": {"this_property": ["Our DFT code, r²SCAN single point with Bader charges (8 atoms, 256 k-points): 30 s on 4 vCPUs (Intel Xeon)."]}}